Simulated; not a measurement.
{"formula": "Fr2CuI4", "space_group": "P2_1/m", "property": "magnetic ground state among collinear orders", "method": {"name": "r²SCAN+rVV10", "program": "dft", "known_error": "On insulators without a U in our tests, it told rightly whether a magnet has a net moment or is an antiferromagnet in 124 of 135, missed measured ordered moments by 0.4 μB on average, and gave an order to 9 of 22 that really have none."}, "notes": ["The moments are spins alone, and a site's is that within a sphere whose radius is about 0.4 of its atom's shortest bond.", "A label such as I3 counts that element's sites, in the structure's order.", "The values with spin–orbit coupling rest on a further run, with no atom moved and the spins started along c. All the others leave it out.", "Nearly all the compounds of Fr from which the hull is built are copies of like elements' compounds, so a missing competing phase is likelier than usual.", "r²SCAN binds monovalent Cu in halides too weakly against divalent Cu and the metal, by 0.3 to 0.5 eV for each Cu atom in our tests against measurement. So it makes the real CuCl, CuBr and CuI unstable, and halides with less Cu too stable.", "The ground state's band edges weren't searched for again with spin–orbit coupling, so its gap with that may be too wide. The ground state's two gaps alone don't show whether spin–orbit coupling has inverted the bands.", "With spin–orbit coupling a gap in r²SCAN+rVV10 is usually too narrow, unless the bands are inverted, so it needn't be nearer the real one than the gap without."], "caution": "Some of these results are doubtful; see the notes after them.", "structure": {"cell": {"a": 7.768, "b": 7.522, "c": 11.128, "beta": 109.26}, "sites": [["Fr", "2e", 0.1417, 0.25, 0.3872], ["Fr", "2e", 0.3048, 0.25, 0.9714], ["Cu", "2e", 0.678, 0.25, 0.7738], ["I", "2e", 0.8335, 0.25, 0.0228], ["I", "2e", 0.915, 0.25, 0.6558], ["I", "4f", 0.4511, 0.5058, 0.6999]], "relaxed_in": "r²SCAN+rVV10", "starting_structure": "a guess, made by putting other elements into another crystal's structure, with its cell estimated from like compounds, by learned potentials and a fit to DFT's volumes"}, "values": {"magnetic_order": "antiferromagnetic", "kind_of_order_is_decided_in_this_method": true, "net_moment_μB_per_formula_unit": 0.0, "site_moments_μB": {"Cu": [0.25, -0.25], "I3": [0.07, -0.07]}, "with_spin_orbit": {"sizes_of_spin_moments_μB": {"Cu": 0.22}}, "without_it_on_the_same_k_points": {"sizes_of_spin_moments_μB": {"Cu": 0.28}}, "list_of_orders": [{"order": "the ground state's order (spins opposed in half of the Cu–Cu pairs at 6.87 Å)", "energy_meV_per_magnetic_atom": -7.9}, {"order": "no moments", "energy_meV_per_magnetic_atom": 0}]}, "ground_state": {"method": "r²SCAN+rVV10", "program": "dft", "energy_above_hull_meV_per_atom": 11}, "notes_on_the_results": {"notes": ["By their coarse meshes of k-points, the list's energies can be several meV off.", "Spins are opposed in half of the Cu–Cu pairs at 6.92 Å and in half at 7.50 Å. The spins form alternating (112) layers, 3.3 Å apart.", "This is the lowest state found from 11 collinear starts. The list's distances and energies, per Cu, are from rougher runs with fewer k-points, on the structure relaxed from parallel spins. With the two compared states relaxed and with the full k-points, this state lies 19.8 meV per Cu below the state without moments.", "This order ends lower than in the list, after a relaxation that strains the crystal by up to 1.1%.", "In r²SCAN+rVV10, a gap as narrow as this crystal's is often half the real one, or less."]}}